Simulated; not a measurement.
{"defect": "a vacancy of O", "place": "7.1 Å from the electrode's outer plane at interface 1, in the monoclinic HfO₂", "stack": "monoclinic HfO₂(010) between Pt(111) electrodes", "series": ["A vacancy of O (3-fold in the interior), in a stack of monoclinic HfO₂(010) between Pt(111) electrodes, by its depth"], "model": "The clean cell has 248 atoms and an area of 107 Å², with sides of 11.0 and 10.2 Å. It repeats the electrode and the oxide with no vacuum, so it's a shorted capacitor with two interfaces, whose outer planes of metal are 21.2 Å apart. The electrode is 5 atomic planes of fcc Pt(111). It's strained by +2.0% and −2.7% in the plane, to fit the oxide, which has r²SCAN's lattice. The oxide has its exact formula, with no further oxygen for the electrode. From interface 1 to 2, its planes of 8 cations have 8, 16, 16, 16, 16, 16, 16 and 8 O atoms before, between and after them. The learned potential PET-MAD annealed its faces from 2200 K, with springs that kept the electrode whole and the layers from mixing. r²SCAN took the lowest of 3 such stacks, tried 28 local disturbances on it (none of the last round lowered it by over 0.06 eV), and relaxed its atoms and period. It is one model, and a real interface has many structures.", "method": "Plane-wave PAW DFT, with waves that fade out about a cutoff of 510 eV and end at 561, a shifted 2×2×1 k-mesh and 0.2 eV of Gaussian smearing, extrapolated to none. The meta-GGA r²SCAN and the screened hybrid HSE06 each relaxed all the atoms, and the meta-GGA LAK is a single point on r²SCAN's structures. Each functional's last run had a search for lower electronic states, and a free spin unless a note says otherwise. A hybrid gives the oxide the widest gap of these, and is the least suited to the metal. The learned potential PET-MAD relaxed 9 starts at this site. r²SCAN relaxed 1 of the resulting forms and the unrelaxed site, and then the lowest with its ions moved as for a higher and a lower charge. HSE06 began from r²SCAN's lowest, from any near rival of another charge, from the unrelaxed site, and with those moves if a level lay near the Fermi level. Before r²SCAN's lowest form was chosen, another learned potential relaxed 64 distortions of the best so far, which gave no new form to try. The lattice is the clean stack's. Every formation energy includes r²SCAN's step to a 4×4×1 mesh, which is −0.02 eV. The oxide's band edges are its bulk's in the same functional, lined up by the potential at its inner atoms. The cell is neutral, so any charge on the defect comes from the electrodes, whose Fermi level sets it. Every value is for this cell's 9.4 × 10¹³ defects per cm², with no correction to a lone defect. Inside the oxide that density favours smaller charges, lowers a positive defect's levels and raises a negative one's. No value has vibrations or temperature.", "known_errors": "Against 10 measured barriers for electrons, in stacks with stoichiometric interfaces, HSE06 was 1.34 eV off on average (42% of their size), mostly too low. That failed our check, as it did no better between like cases than predicting no change. Against 8 measured barriers for electrons, in stacks with oxidised interfaces, HSE06 was 0.80 eV off on average (25% of their size), mostly too low. That failed our check, as it did no better between like cases than predicting no change. A defect's shift of the barrier had the measured sign in 9 of 9 cases in HSE06, as a median over sites, though 7 of those medians were under 0.1 eV. No formation energy or size of a shift was checked. Where this model's barriers differ from a real gate's, a defect inside the oxide can take another charge there, and its energy differs by about its charge times that. In r²SCAN, doubling the cell's area (at one k-point) lowered the formation energies of charged defects inside the oxide by 0.07 to 0.21 eV in HfO₂ (four cases, averaging 3.5% of their mean size) and by 0.4 to 0.5 eV in SiO₂ (three, 23%). It moved two in amorphous Al₂O₃ by −0.1 and +0.7 eV, the second of which had rebuilt the small cell's glass, and two at an interface by up to 0.06 eV. A harder search, from other random starts, agreed within 0.02 eV in 22 of 23 sampled cases, and lowered one O vacancy in a glass by 1.4 eV (23%). Both used only PET-MAD. Further starts from another learned potential lowered 5 of 50 cases by over 0.1 eV, by a median of 0.4 eV (19%) and up to 4.8, and the method says whether this case had those. No search annealed, so a lower form can still be missed, above all in a glass.", "notes": ["In HSE06 and r²SCAN the bonding also changed over 5 Å from the defect (Pt77–Hf93 and Pt73–O85), which is particular to this model, and the bands' shifts include that dipole. Atoms there moved by up to 1.0 Å, so in another cell the energy could differ by half an eV or more.", "By a continuum model that is good to about a factor of two, with a charge of +2 its periodic copies raise the formation energy by roughly 0.2 eV, against a lone defect's between the same electrodes.", "With a free spin HSE06 makes a false magnet of this electrode (0.34 μB on its average atom), which its values here include.", "With a free spin LAK makes a false magnet of this electrode (0.29 μB on its average atom), which its values here include.", "In HSE06 and LAK the spins of far atoms differ from the clean stack's, which adds noise to that energy."], "conventions": "A formation energy exchanges atoms with O₂ molecules. Edges and peaks count from the Fermi level, and the near atoms' places from the defect, with z rising through the oxide from interface 1 to 2. The barrier runs from the Fermi level to the oxide's conduction edge, and HSE06's is for its own relaxed stack. The bands' shift fades towards a far electrode because the two are shorted. A peak is one in the density of Kohn–Sham states on the oxide's atoms near the defect, between −5 and +2.8 eV, and isn't a charge transition level. An orbital of both spins that lay wholly on those atoms would count as two states. The defect's charge state counts from the clean site, and is inferred from the count of electrons, the spin and the electrode's gain of Bader electrons, where those agree. Other charge states are given if they were found within 0.7 eV in r²SCAN, or 0.35 in HSE06. The electrode's gain is a tenth to four fifths of the charge, since the oxide's polarisation offsets part of it, and its outer layer can take part. The energy of moving this site's O atom elsewhere is the vacancy's formation energy plus that of the O in its new place, in a separate cell with r²SCAN's structure, so the two don't interact. A negative scavenging energy means that the electrode's interior would take it. An O that is added at the interface often takes another's site and pushes that one along it or into the oxide, so its energy depends on this model's structure.", "the_site_in_the_clean_stack_in_r²SCAN": [{"atom": "O134", "bonds_angstrom": ["Hf 2.04", "Hf 2.05", "Hf 2.11"], "bader_charge": -1.34}], "formation_energy_eV": {"HSE06": 4.91, "LAK": 5.13, "r²SCAN": 5.21}, "inferred_charge_state": {"HSE06": "+2", "LAK": "+2", "r²SCAN": "+2"}, "scavenging_energies_eV": {"between the electrode's inner atoms": {"HSE06": 6.07, "LAK": 6.39, "r²SCAN": 6.3}}, "moving_its_O_to_the_nearer_interface_eV": {"HSE06": 2.71, "LAK": 2.84, "r²SCAN": 2.68}, "electron_barrier_of_the_clean_interface_eV": {"HSE06": 2.62, "LAK": 2.37, "r²SCAN": 2.26}, "agreement_of_the_functionals": {"formation_energy": "the same sign in all, with a spread of 0.30 eV, or 6% of its mean size"}, "relaxed_structure": {"HSE06": {"bonds_angstrom": {"Hf117": {"O101": 1.93, "O110": 2.07, "O105": 2.09, "O123": 2.1, "O125": 2.13, "O129": 2.16}, "Hf142": {"O155": 2.02, "O158": 2.03, "O130": 2.06, "O146": 2.11, "O151": 2.13, "O127": 2.2}, "Hf138": {"O122": 2.03, "O152": 2.03, "O146": 2.05, "O125": 2.08, "O131": 2.19, "O153": 2.23}}, "distances_across_the_vacancy_angstrom": {"Hf142–Hf138": {"now": 3.66, "clean": 3.31}, "Hf117–Hf138": {"now": 3.66, "clean": 3.37}, "Hf117–Hf142": {"now": 4.36, "clean": 3.93}}, "new_bonds_between_host_atoms_angstrom": {"Pt77–Hf93": 3.37, "O85–Hf94": 2.25}, "broken_bonds_angstrom": {"Pt73–O85": 2.91, "Hf93–O101": 3.32, "Hf93–O105": 3.23}, "largest_move_of_a_host_atom_angstrom": {"within 5 Å": 0.47, "beyond": 1.01}, "near_atoms_angstrom": {"O123": [-1.98, 0.94, -0.4], "Hf117": [-0.35, 1.56, -1.58], "Hf138": [2.12, 0.19, 0.74], "O125": [1.39, 1.79, -0.37], "Hf142": [-0.97, -1.69, 1.26], "O146": [1.05, -1.28, 1.69], "O122": [2.1, -1.03, -0.89], "O158": [-1.2, -0.15, 2.58], "O127": [-0.06, -2.9, -0.33], "O110": [-1.18, 0.01, -2.67], "O153": [1.16, 1.53, 2.24], "O130": [-2.41, -1.74, -0.21], "O129": [-0.82, 3.23, -0.28], "O105": [1.21, 1.54, -2.97], "Hf116": [-3.14, -0.25, -1.74], "Hf115": [1.39, -2.7, -1.95], "Hf141": [0.7, 3.36, 1.18], "O131": [3.89, 0.78, -0.4], "O155": [-0.44, -3.33, 2.31], "O101": [-1.39, 2.71, -2.74], "O152": [3.56, 0.37, 2.15], "O151": [-2.8, -2.12, 2.26]}}, "r²SCAN": {"bonds_angstrom": {"Hf117": {"O101": 1.93, "O110": 2.08, "O105": 2.09, "O123": 2.11, "O125": 2.13, "O129": 2.17}, "Hf142": {"O155": 2.02, "O158": 2.03, "O130": 2.05, "O146": 2.11, "O151": 2.14, "O127": 2.2}, "Hf138": {"O152": 2.03, "O122": 2.03, "O146": 2.05, "O125": 2.08, "O131": 2.19, "O153": 2.22}}, "distances_across_the_vacancy_angstrom": {"Hf142–Hf138": {"now": 3.65, "clean": 3.32}, "Hf117–Hf138": {"now": 3.62, "clean": 3.36}, "Hf117–Hf142": {"now": 4.32, "clean": 3.92}}, "new_bonds_between_host_atoms_angstrom": {"Pt77–Hf93": 3.32, "O85–Hf94": 2.27}, "broken_bonds_angstrom": {"Pt73–O85": 2.91, "Hf93–O101": 3.34, "Hf93–O105": 3.21}, "largest_move_of_a_host_atom_angstrom": {"within 5 Å": 0.5, "beyond": 0.99}}}, "other_minima_without_the_electronic_search": {"HSE06": [{"eV_higher": 0.2}], "r²SCAN": [{"eV_higher": 0.18}]}, "electrons": {"HSE06": {"oxide_edges_nearest_the_defect_in_the_clean_stack_eV": {"valence": -3.11, "conduction": 2.57}, "those_edges_as_the_layer_of_defects_shifts_them_eV": {"valence": -3.56, "conduction": 2.12}, "peaks_that_it_adds_in_that_gap": [{"eV": 1.54, "state": "empty", "states_on_the_near_atoms": 1.6, "mostly_on": ["Hf142", "Hf138", "Hf117"]}], "bader_electrons_gained_by_the_electrode": 0.82, "bader_charges": {"Hf117": 2.69, "Hf142": 2.72, "Hf138": 2.73}, "their_changes_from_the_clean_stack": {"Hf117": -0.07, "Hf142": -0.06, "Hf138": -0.04}, "spin_on_the_near_atoms_muB": 0.0, "shift_of_the_oxide's_bands_eV_by_distance_from_that_interface": {"4 Å": -0.32, "8 Å": -0.45, "12 Å": -0.39, "14 Å": -0.26, "17 Å": -0.16}}, "LAK": {"oxide_edges_nearest_the_defect_in_the_clean_stack_eV": {"valence": -2.48, "conduction": 2.33}, "those_edges_as_the_layer_of_defects_shifts_them_eV": {"valence": -2.93, "conduction": 1.87}, "peaks_that_it_adds_in_that_gap": [{"eV": 1.11, "state": "empty", "states_on_the_near_atoms": 1.7, "mostly_on": ["Hf142", "Hf138", "Hf117"]}], "bader_electrons_gained_by_the_electrode": 0.86, "bader_charges": {"Hf117": 2.7, "Hf142": 2.72, "Hf138": 2.73}, "their_changes_from_the_clean_stack": {"Hf117": -0.07, "Hf142": -0.06, "Hf138": -0.04}, "spin_on_the_near_atoms_muB": 0.0, "shift_of_the_oxide's_bands_eV_by_distance_from_that_interface": {"4 Å": -0.31, "8 Å": -0.46, "12 Å": -0.4, "14 Å": -0.26, "17 Å": -0.15}}, "r²SCAN": {"oxide_edges_nearest_the_defect_in_the_clean_stack_eV": {"valence": -2.37, "conduction": 2.22}, "those_edges_as_the_layer_of_defects_shifts_them_eV": {"valence": -2.81, "conduction": 1.77}, "peaks_that_it_adds_in_that_gap": [{"eV": 1.17, "state": "empty", "states_on_the_near_atoms": 1.6, "mostly_on": ["Hf142", "Hf138", "Hf117"]}], "bader_electrons_gained_by_the_electrode": 0.81, "bader_charges": {"Hf117": 2.65, "Hf142": 2.67, "Hf138": 2.68}, "their_changes_from_the_clean_stack": {"Hf117": -0.07, "Hf142": -0.06, "Hf138": -0.04}, "spin_on_the_near_atoms_muB": 0.0, "shift_of_the_oxide's_bands_eV_by_distance_from_that_interface": {"4 Å": -0.3, "8 Å": -0.45, "12 Å": -0.39, "14 Å": -0.26, "17 Å": -0.15}}}, "run_times": ["search of the defect's forms with the learned potential PET-MAD, 3 runs (247 to 249 atoms): 265 to 345 s each on 16 vCPUs (AMD EPYC).", "relaxation with r²SCAN, 12 runs (248 to 249 atoms): 144 to 973 s each on 16 vCPUs (AMD EPYC, Intel Xeon).", "single point with r²SCAN, 8 runs (247 to 249 atoms): 288 to 979 s each on 32 vCPUs (AMD EPYC, Intel Xeon).", "relaxation with r²SCAN, 4 runs (247 atoms): 653 to 3,154 s each on 32 vCPUs (AMD EPYC, Intel Xeon).", "relaxations with a learned potential, and not DFT, 3 runs (247 to 249 atoms): 12 to 14 s each on one shared H100.", "single point with HSE06, 6 runs (247 to 249 atoms): 97 to 614 s each on one H200.", "relaxation with HSE06, 5 runs (247 to 248 atoms): 131 to 255 s each on one H200.", "single point with LAK, 2 runs (247 to 248 atoms): 1,953 to 2,996 s each on 32 vCPUs (AMD EPYC, Intel Xeon).", "survey of an interstitial's places with the learned potential PET-MAD, 2 runs (249 atoms): 118 to 152 s each on 16 vCPUs (AMD EPYC).", "single point with LAK, 3 runs (248 to 249 atoms): 588 to 831 s each on 16 vCPUs (AMD EPYC).", "single point with PBEsol, 3 runs (248 to 249 atoms): 451 to 651 s each on 32 vCPUs (AMD EPYC)."]}